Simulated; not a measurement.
{"formula": "Ag3Sb", "space_group": "Pmm2", "property": "Seebeck coefficient against doping and temperature", "of": {"carriers": "electrons"}, "method": {"name": "Boltzmann equation at a constant relaxation time, on HSE06's bands with spin–orbit coupling, as our own script fitted them to its levels and r²SCAN's", "program": "The DFT code and BoltzTraP2 26.3.1", "known_error": "In our tests on five undoped semimetals at 300 K, it had the wrong sign in two, and missed the measured coefficients by 8 to 79 μV/K, while it gave another, Fe₂VAl, a false gap of about 1 eV. In later tests with the DFT code on ScAs and WSi₂, whose bands overlap by over 1 eV, it had the right signs, and missed their small coefficients by up to 7 μV/K. Our only test on a doped crystal whose bands overlap by over 0.1 eV in r²SCAN was Cu₃SbSe₄, which is really a semiconductor, and there it missed measured coefficients by up to 370 μV/K."}, "notes": ["Each mass is that of one parabolic band with as many electrons and the same conductivity or Seebeck coefficient. Those are of the electrons alone, and count the undoped crystal's own among them.", "The values without an axis are for grains of all orientations side by side.", "While one sign of carrier conducts, the coefficient depends on how the relaxation time changes with energy, and not on its length. The second set of values has scattering in proportion to the density of states, which in doped crystals missed measurements by more, nearly always falling short, and sometimes had the wrong sign. Among undoped semimetals it had the measured sign in CoSi, NbP, NbAs, TaAs and ScAs, but on r²SCAN's bands not in Fe₂VAl.", "Doping only moves the Fermi level in the static crystal's bands, which is crude at 10²¹ per cm³. Phonon drag and polarons are left out, and whether the crystal can be so doped or so heated isn't calculated.", "The remaining notes are on the crystal's structure and ground state.", "A real form can lie above another if it is made at high pressure or temperature. DFT can also misrank two forms, as r²SCAN puts rutile above anatase, and hcp Co above bcc."], "caution": "Some of these results are doubtful; see the notes after them.", "structure": {"cell": {"a": 3.261, "b": 4.681, "c": 5.165}, "sites": [["Ag", "1a", 0, 0, 0], ["Ag", "1b", 0, 0.5, 0.329], ["Ag", "1c", 0.5, 0, 0.4712], ["Sb", "1d", 0.5, 0.5, 0.82]], "relaxed_in": "r²SCAN", "starting_structure": "a calculated one from the Materials Project"}, "values": {"seebeck_coefficient_microvolt_per_K": null}, "ground_state": {"method": "r²SCAN", "program": "dft", "energy_above_hull_meV_per_atom": 115, "magnetic_order": "none"}, "notes_on_the_results": {"notes": ["The fit to HSE06's levels misses by more than our check allows. The interpolation misses further points by about 14 meV, which is more than our check allows. So the figures are only a guide, and aren't counted as this crystal's values.", "The bands are r²SCAN's, corrected by a fit to HSE06's own levels at 109 k-points. Near the edges the fit misses a point that is left out of it by about 51 meV, on average.", "The bands have an overlap of 2.69 eV, against an overlap of 2.37 eV in r²SCAN with spin–orbit coupling. A narrow gap or an overlap can change much with the method, and these results with it.", "Within 0.3 eV of their bottom, the conduction bands have minima at a point near k = (0.32, 0.5, 0.5) (2 valleys, in one spin–orbit branch) and at a point near k = (0.33, 0.5, 0.5) (2 valleys, in one spin–orbit branch, 0.10 eV higher). Here k is in the reciprocal axes of the conventional cell. Valleys with a barrier of under 15 meV between them count as one. Where the coupling parts the spins, a valley that is named for a point may lie beside it.", "BoltzTraP2 interpolated the bands from 635 k-points that symmetry leaves distinct, and misses further points in and around the overlap by about 14 meV.", "If the real crystal has a gap, even HSE06 may leave it too narrow or closed, since the structure was relaxed without one, which can move the bonds that set it.", "The undoped crystal's own electrons and holes change the coefficient by 10 μV/K or more up to 10²¹ per cm³ at 300 K, up to 10²¹ at 600 K and up to 10²¹ at 900 K, and the second set's often at heavier doping and lower temperature too. Those values, of which some even have their sign reversed, hang on the overlap, and on giving electrons and holes the same relaxation time.", "The undoped values hang on the overlap, and the coefficient above all on the assumption that electrons and holes have the same relaxation time. At 300, 600 and 900 K the two sets disagree even in its sign, so the bands alone don't settle it.", "No doping that was calculated gives the coefficient the carriers' own sign, so they have no power factor.", "The remaining notes are on the crystal's structure and ground state.", "Another structure of this formula, a measured one (COD 1510041) in space group Pmmn, lies 70 meV per atom below the crystal."]}, "run_times": {"this_property": ["r²SCAN+SOC single point with band energies, 10 runs (4 atoms, 648 k-points): from 7 s (bands at 23 k-points) to 33 s (bands at 150 k-points) on 16 vCPUs, summing to 4.0 min.", "Gaussian-process model of a hybrid's correction to the bands, 5 runs: 1 to 2 s each on 4 vCPUs (AMD EPYC), summing to 7 s.", "HSE06+SOC single point with band energies, 4 runs (4 atoms, 64 k-points, light settings): from 40 s to 1.7 min (both of those: bands at 20 k-points) on 16 vCPUs (Intel Xeon), summing to 5.1 min.", "BoltzTraP2, band interpolation and Boltzmann transport (4 atoms, 14 bands, 635 irreducible k-points): 52 s on 4 vCPUs (AMD EPYC).", "BoltzTraP2, band interpolation and search for valleys (4 atoms, 14 bands, 635 irreducible k-points): 40 s on 4 vCPUs (AMD EPYC).", "Together these used 2.5 vCPU-hours."]}}